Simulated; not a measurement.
{"formula": "La3IrAg", "space_group": "P-1", "property": "Mössbauer parameters", "of": {"nucleus": "193Ir"}, "method": {"name": "r²SCAN", "program": "dft", "known_error": "These runs use's own PAW data, which differ from the ground state's."}, "notes": ["Spin–orbit coupling is left out, which can move the gradients at and beside Ir. In our tests it moved some heavy elements' by next to nothing, and Bi's in Bi₂Se₃ by over half."], "structure": {"cell": {"a": 5.908, "b": 7.013, "c": 8.508, "alpha": 100.47, "beta": 102.77, "gamma": 115.05}, "sites": [["La", "2i", 0.0609, 0.2021, 0.323], ["La", "2i", 0.2984, 0.8438, 0.128], ["La", "2i", 0.3407, 0.4607, 0.7678], ["Ir", "2i", 0.2427, 0.1651, 0.9714], ["Ag", "2i", 0.364, 0.7642, 0.4892]], "relaxed_in": "r²SCAN", "starting_structure": "a calculated one from the Alexandria database"}, "values": {"sites": {"Ir": {"isomer_shift_mm_per_s": 3.05, "quadrupole_splitting_mm_per_s": -3.89, "Vzz_1e21_V_per_m2": -23.6, "asymmetry": 0.66, "Vzz_axis": "at 78° to its shortest bond (to La)"}}}, "ground_state": {"method": "r²SCAN", "program": "dft", "energy_above_hull_meV_per_atom": 38, "magnetic_order": "none"}, "notes_on_the_results": {"notes": ["The parameters are for atoms at rest. Velocities are for the γ ray of 73 keV. The splitting has the sign of eQVzz, for the ground level's tabulated quadrupole moment Q of +751 mb (Stone, IAEA, INDC(NDS)-0833, 2021).", "By Löwdin's projections in the DFT code, Ir's d orbitals hold 8.03 electrons, and dxy + dx²−y² − (dxz + dyz)/2 − dz² is −0.02, with z along the axis of Vzz. These counts move charge from anions to cations, so they compare only between sites with like neighbours, and to about 0.03 electron. A positive imbalance makes Vzz more positive, but uneven p orbitals, which aren't counted, often outweigh it.", "The isomer shift is against Ir metal, from the density at the nucleus by a straight line that is fitted to the measured shifts of 7 sites. So few sites make the known error itself unsure, and five of them are complex ions, which we calculated in salts of our own choice.", "The remaining notes are on the crystal's structure and ground state.", "Another structure of this formula, one from Alexandria in space group Pnma, lies 33 meV per atom below the crystal."]}, "run_times": {"this_property": ["r²SCAN single point with electric field gradients (10 atoms, 1,512 k-points): 4.2 min on 16 vCPUs (Intel Xeon).", "r²SCAN single point with electric field gradients on a coarser k-mesh as a check (10 atoms, 693 k-points): 4.8 min on 16 vCPUs (Intel Xeon).", "r²SCAN single point (10 atoms, 350 k-points): 40 s on 16 vCPUs (Intel Xeon).", "Together these used 2.6 vCPU-hours."]}}